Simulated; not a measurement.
{"formula": "Pd12AuSn3", "space_group": "P4/mmm", "property": "Mössbauer parameters", "of": {"nucleus": "119Sn"}, "method": {"name": "r²SCAN", "program": "dft", "known_error": "In our tests its isomer shifts missed 27 measured ones by 0.12 mm/s on average, and its splittings were typically a quarter off, and too large for tin(II)."}, "notes": ["The parameters are for atoms at rest. Velocities are for the γ ray of 23.87 keV. The splitting has the sign of eQVzz, for the excited level's tabulated quadrupole moment Q of −132 mb (Stone, IAEA, INDC(NDS)-0833, 2021). A site's number counts its element's sites in the structure's order.", "The isomer shift is against CaSnO₃ or SnO₂, from the density at the nucleus by a straight line that is fitted to the measured shifts of 27 sites. How well it ranks similar crystals hasn't been tested.", "Spin–orbit coupling is left out, which can move the gradients at and beside Au and Sn. In our tests it moved some heavy elements' by next to nothing, and Bi's in Bi₂Se₃ by over half."], "structure": {"cell": {"a": 4.004, "c": 15.874}, "sites": [["Pd", "1a", 0, 0, 0], ["Pd", "1b", 0, 0, 0.5], ["Pd", "2g", 0, 0, 0.2503], ["Pd", "4i", 0, 0.5, 0.1254], ["Pd", "4i", 0, 0.5, 0.3741], ["Au", "1c", 0.5, 0.5, 0], ["Sn", "1d", 0.5, 0.5, 0.5], ["Sn", "2h", 0.5, 0.5, 0.2461]], "relaxed_in": "r²SCAN", "starting_structure": "a calculated one from the Alexandria database"}, "values": {"sites": {"Sn1": {"isomer_shift_mm_per_s": 1.69, "quadrupole_splitting_mm_per_s": 0.02, "Vzz_1e21_V_per_m2": -0.189, "asymmetry": 0, "Vzz_axis": "along c"}, "Sn2": {"isomer_shift_mm_per_s": 1.57, "quadrupole_splitting_mm_per_s": 0.16, "Vzz_1e21_V_per_m2": -1.89, "asymmetry": 0, "Vzz_axis": "along c"}}, "mean_isomer_shift_mm_per_s": 1.61}, "ground_state": {"method": "r²SCAN", "program": "dft", "energy_above_hull_meV_per_atom": 21, "magnetic_order": "none"}, "notes_on_the_results": {"notes": ["By Löwdin's projections, Sn1's valence shell holds 1.42 s and 2.47 p electrons, of which the p orbital along the axis of Vzz holds 0.83 electrons, and the two across it 0.82 each on average; Sn2's valence shell holds 1.37 s and 2.50 p electrons, of which the p orbital along the axis of Vzz holds 0.85 electrons, and the two across it 0.82 each on average. These counts move charge from anions to cations, so they compare only between sites with like neighbours, and to about 0.03 electron. In our tests an imbalance of under 0.2 electron followed the gradient poorly. In a few test crystals an s electron was worth about +3.6 mm/s of shift, and a p electron −0.4."]}, "run_times": {"this_property": ["r²SCAN single point with electric field gradients (16 atoms, 726 k-points): 10 s on 16 vCPUs (AMD EPYC).", "r²SCAN single point with electric field gradients (16 atoms, 324 k-points): 63 s on 4 vCPUs (Intel Xeon).", "r²SCAN single point (16 atoms, 864 k-points): 19 s on 16 vCPUs (AMD EPYC).", "Together these used 12 vCPU-minutes."]}}